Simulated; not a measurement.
{"formula": "HfTe", "space_group": "P-6m2", "property": "Bader charges", "method": {"name": "r²SCAN, with Bader's analysis of the density", "program": "our DFT code", "known_error": "In our tests on over 100 crystals, our DFT code's and VASP's mean charges of an element differed by 0.01 e in the median, and by about 0.3 e at most, in perchlorates, where our DFT code's match a calculation with all the electrons."}, "notes": ["A Bader charge is not an oxidation state: in a salt it's usually smaller, and in an alloy it also counts how the atoms share the space.", "Our own script averages the atoms' charges, and gives any maximum of the density on a bond between two like atoms of a non-metal or metalloid to those atoms.", "Electrons between the atoms, as in an electride, count as an atom's unless the density has a maximum there.", "The values leave out spin–orbit coupling."], "caution": "The crystal's structure or ground state is in some doubt; see the notes after the results.", "values": {"mean_charges_e": {"Hf": 1.28, "Te": -1.28}, "mean_basin_volumes_Å3": {"Hf": 17.4, "Te": 29.4}}, "structure": {"cell": {"a": 3.75, "c": 3.851}, "sites": [["Hf", "1a", 0, 0, 0], ["Te", "1d", "1/3", "2/3", 0.5]], "relaxed_in": "r²SCAN", "starting_structure": "a calculated one from the Alexandria database"}, "ground_state": {"method": "r²SCAN", "program": "our DFT code", "energy_above_hull_meV_per_atom": 42, "magnetic_order": "none"}, "notes_on_the_results": {"notes": ["The remaining notes are on the crystal's structure and ground state.", "Another structure of this formula, one from Alexandria in space group P4/nmm, lies 14 meV per atom below the crystal.", "Spin–orbit coupling takes the ground state's density of states at the Fermi level from 0.09 to 0.11 per eV per atom."]}, "run_times": {"this_property": ["Our DFT code, r²SCAN single point with Bader charges (2 atoms, 5,100 k-points): 30 s on 4 vCPUs (Intel Xeon)."]}}